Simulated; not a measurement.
{"formula": "Pr3RuO7", "space_group": "Amm2", "property": "orbital make-up of the electronic states", "method": {"name": "r²SCAN, with Löwdin's projections of the states", "program": "our DFT code", "known_error": "In our tests on 61 crystals, our DFT code and VASP agreed within 0.05 eV on a centre and 1 point on a share nine times in ten, but another choice of orbitals often changes a share by 10 to 60% of itself, and typically moves a centre by 0.1 eV, or by 0.3 for an early metal's d and 0.7 for a metal's p."}, "notes": ["Our DFT code projects the states on free atoms' orbitals, made orthogonal by Löwdin's method, and our own script averages over energy, so counts and shares are approximate.", "A shell's centre is the mean energy of the middle 80% of its filled states, over all its element's atoms, and its marks are the means around their 10% and 90% points. Its count includes its share of the bonds, so a formally empty shell has one too.", "What a shell has below the lowest energy that is counted, as in the 2s bands of N, O and F, is left out, so its count can be short.", "Energies are from the valence-band top, and states are counted down to −12 eV. A shell may have gaps between its marks, so its centre is a mean and needn't be a level. Weight in a distant band can pull a mark far out, and the centre too.", "The shares of the highest filled and the lowest empty state are means over any states that are degenerate with them. Those within 0.3 eV can differ, since a flatter band nearby can outweigh that state.", "The rest of the states lies in shells that aren't named, such as most elements' outer s, or in no orbital, as between the atoms. Most metals' empty p shells aren't projected on, so their neighbours' counts and shares take in part of that weight.", "The d shell of Pr is wide enough to take in part of the neighbours' states, so its weight in the filled states can be too high.", "The remaining notes are on the crystal's structure and ground state.", "Pr is calculated as trivalent, with its 4f electrons held in the core, so their moment and levels are left out. Its PAW file is pslibrary's, regenerated with an added f projector that was set by agreement with VASP.", "Pr's filled 4f level can really lie above the anions' bands, and narrow the gap greatly.", "r²SCAN can choose the wrong magnetic order, or give one to a crystal that really has none."], "caution": "The crystal's structure or ground state is in some doubt; see the notes after the results.", "structure": {"cell": {"a": 7.563, "b": 11.047, "c": 7.537}, "sites": [["Pr", "4c", 0.2476, 0, 0], ["Pr", "4d", 0, 0.2177, 0.3402], ["Pr", "4e", 0.5, 0.2241, 0.7189], ["Ru", "4c", 0.2515, 0, 0.533], ["O", "2a", 0, 0, 0.4578], ["O", "2b", 0.5, 0, 0.6184], ["O", "4d", 0, 0.1329, 0.058], ["O", "4e", 0.5, 0.1306, 0], ["O", "8f", 0.2107, 0.124, 0.7196], ["O", "8f", 0.2938, 0.1259, 0.3618]], "relaxed_in": "r²SCAN", "starting_structure": "a measured one from the Crystallography Open Database"}, "values": {"filled_shells": {"Pr 5d": {"electrons_per_atom": 1.2, "centre_eV": -2.59, "lower_mark_eV": -4.6, "upper_mark_eV": -1.1}, "Ru 4d": {"electrons_per_atom": 5.5, "centre_eV": -4.0, "lower_mark_eV": -5.9, "upper_mark_eV": -0.3}, "O 2p": {"electrons_per_atom": 4.8, "centre_eV": -2.26, "lower_mark_eV": -4.8, "upper_mark_eV": -0.8}}, "shares_within_0.3_eV_of_the_valence_band_top_percent": {"O 2p": 58, "Ru 4d": 35, "Pr 5d": 3, "the rest": 3}, "shares_within_0.3_eV_of_the_conduction_band_bottom_percent": {"Ru 4d": 62, "O 2p": 31, "Pr 5d": 5, "the rest": 3}, "shares_of_the_highest_filled_state_percent": {"O 2p": 59, "Ru 4d": 35, "Pr 5d": 3, "the rest": 3}, "shares_of_the_lowest_empty_state_percent": {"Ru 4d": 65, "O 2p": 22, "Pr 5d": 8, "the rest": 6}}, "ground_state": {"method": "r²SCAN", "program": "our DFT code", "energy_above_hull_meV_per_atom": 0, "magnetic_order_without_4f_moments": "antiferromagnetic"}, "notes_on_the_results": {"notes": ["The remaining notes are on the crystal's structure and ground state.", "The crystal's relaxation began in space group Cmcm with 22 atoms in the primitive cell, and didn't keep that symmetry.", "The pattern of the opposed spins is in doubt, since the order that was lowest in rougher runs seems to lack a change of structure by which the ground state gained.", "Without a U, the gap in r²SCAN of a compound with moments on an open d shell can be several times too narrow.", "The ground state leaves out spin–orbit coupling, which is strong on Ru, and can change or remove the moments, and with them the order and any gap."]}, "run_times": {"this_property": ["Our DFT code, r²SCAN single point with density of states (44 atoms, 36 k-points, 324-point k-mesh for the density of states, spin-polarised): 18 min on 16 vCPUs (AMD EPYC)."]}}